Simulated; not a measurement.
{"formula": "TiSi", "space_group": "Pnma", "property": "thermal expansion", "method": {"name": "the quasi-harmonic approximation to first order (Grüneisen's relation), by finite displacements in r²SCAN", "program": "The DFT code for the forces and stresses, with our own scripts for the phonons and their sums", "known_error": "In our test of r²SCAN on 24 metals, mostly elements, the mean coefficient near 300 K was typically 10% from the measured one, and nine in ten were within 27%, while along an axis r²SCAN and PBEsol differed by up to 7 × 10⁻⁶/K in seven metals, and by 17 in a layered one."}, "notes": ["The phonons are frozen waves at 6 special wavevectors, in supercells of up to 32 atoms, with the crystal pulled and pushed by up to 0.8%.", "The modes and the stiffness are kept as at 0 K, so above 300 K a real crystal's coefficient usually rises further than these do.", "The full quasi-harmonic approximation, which lets the crystal soften as it swells, is no surer than the first order. Here it takes each frequency as a straight line in the strain, which raised its value by 1 to 8% in our test on seven cubic crystals.", "In our test, a finer set of wavevectors typically moved the Grüneisen parameter of a group of modes by under 0.1, but by up to 0.4, and its mean frequency by up to 6%.", "In a metal the axes are much less sure than their mean.", "Left out are defects, melting and other changes of phase, and any anharmonicity beyond the modes' shift with strain.", "The electrons are smeared by 0.25 eV, which weakens any anomaly that comes from the Fermi surface.", "A mean coefficient is over the directions, and at one temperature unless a range is named. The bulk moduli are Reuss's bound. Those at 0 and 300 K are the static lattice's at those temperatures' volumes, so they have only the softening that comes from swelling. The modes are grouped by frequency, and their Grüneisen parameters are weighted by heat capacity. Those, the thermal pressures and any compliances are at the volume of 0 K with zero-point motion, and the mean coefficient is the thermal pressure over three times the modulus there."], "values": {"mean_linear_expansion_at_300_K_1e-6_per_K": 7.9, "expansion_by_axis_at_300_K_1e-6_per_K": {"a": 9.4, "b": 7.6, "c": 6.7}, "thermal_pressure_by_axis_at_300_K_MPa_per_K": {"a": 3.5, "b": 3.7, "c": 3.5}, "compliances_at_0_K_per_TPa": {"S11": 5.78, "S22": 4.55, "S33": 3.57, "S12": -2.02, "S13": -1.0, "S23": -0.6}, "mean_linear_expansion_by_temperature_1e-6_per_K": {"100 K": 2.9, "200 K": 6.5, "300 K": 7.9, "400 K": 8.6, "500 K": 8.9, "700 K": 9.3, "1000 K": 9.5, "1300 K": 9.7}, "mean_linear_expansion_from_300_to_1000_K_1e-6_per_K": 9.1, "fully_quasi_harmonic_expansion_at_300_K_1e-6_per_K": 8.2, "electrons_part_of_expansion_1e-6_per_K": 0.1, "mean_gruneisen_parameter_at_300_K": 1.51, "mean_frequency_by_third_of_the_modes_cm-1": {"lowest": 185, "middle": 293, "highest": 404}, "gruneisen_parameter_by_third_of_the_modes": {"lowest": 1.4, "middle": 1.6, "highest": 1.6}, "part_of_mean_expansion_by_third_of_the_modes_1e-6_per_K": {"lowest": 2.6, "middle": 2.8, "highest": 2.4}, "thermal_pressure_at_300_K_MPa_per_K": 3.6, "zero_point_swelling_percent_of_volume": 0.6, "volume_at_300_K_Å3_per_atom": 14.89, "density_at_300_K_g_per_cm3": 4.24, "static_bulk_modulus_GPa": 153, "bulk_modulus_at_0_K_GPa": 150, "bulk_modulus_at_300_K_GPa": 148, "heat_capacity_at_constant_pressure_at_300_K_J_per_K_mol_atoms": 21.4, "specific_heat_at_300_K_J_per_g_K": 0.564, "electrons_part_of_heat_capacity_J_per_K_mol_atoms": 0.2}, "measured": ["Measured: density 4.34 g/cm³ (FeB type).", "Measured: density 4.34 g/cm³ (orthorhombic, printed as specific gravity).", "Measured: heat capacity 45.4 J/(mol K) (298 K).", "Measured: heat capacity 45.4 J/(mol K), or 22.7 J/(K·mol of atoms) (298 K).", "Measured: linear thermal expansion coefficient 8.8 10⁻⁶/K (293 to 643 K).", "Measured: linear thermal expansion coefficient 8.82 10⁻⁶/K (orthorhombic)."], "structure": {"cell": {"a": 6.513, "b": 3.628, "c": 4.99}, "sites": [["Ti", "4c", 0.1759, 0.25, 0.1282], ["Si", "4c", 0.044, 0.25, 0.6449]], "relaxed_in": "r²SCAN", "starting_structure": "a calculated one from the Materials Project"}, "ground_state": {"method": "r²SCAN", "program": "dft", "energy_above_hull_meV_per_atom": 0, "magnetic_order": "none"}, "notes_on_the_results": {"notes": ["The wavevectors were chosen by the learned potentials PET-OMAD and PET-MAD, which give 7.6 and 7.4 × 10⁻⁶/K for the mean coefficient, on structures that the potentials relaxed and DFT didn't. To judge by them, this set may miss the mean coefficient by 0.2 × 10⁻⁶/K, and an axis by 0.9. In our tests such a set typically missed a denser one's mean coefficient by 1%, and one time in ten by 4%, and an axis by three times as much.", "No mode at these wavevectors has a negative Grüneisen parameter.", "In DFT the crystal passes our test of stability at the wavevectors that give these numbers, near the volume that zero-point motion gives it. It is stable throughout the zone in the learned potentials PET-OMAD, PET-MAD and PET-OMat, on structures that the potentials relaxed and DFT didn't.", "A separate calculation of its harmonic spectrum, by frozen waves, found no imaginary mode at its own wavevectors."]}, "run_times": {"this_property": ["The learned potential PET-OMAD, relaxation, and quasi-harmonic phonons in supercells (8-atom unit cell): 91 s on 4 vCPUs (Intel Xeon).", "The learned potential PET-MAD, relaxation, and quasi-harmonic phonons in supercells (8-atom unit cell): 2.4 min on 4 vCPUs (AMD EPYC).", "The learned potential PET-OMat, relaxation, and quasi-harmonic phonons in supercells (8-atom unit cell): 84 s on 4 vCPUs (Intel Xeon).", "r²SCAN single point, 24 runs (8 atoms, 700 k-points): from 14 s to 26 s (529 eV cutoff) on 4 vCPUs, summing to 7.6 min.", "r²SCAN single point, 120 runs: from 9 s (16 atoms, 112 k-points, 528 eV cutoff) to 65 s (32 atoms, 4×4×4 k-mesh) on 16 vCPUs, summing to 44 min.", "Together these used 13 vCPU-hours."]}}